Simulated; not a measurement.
{"formula": "LiTaO3", "space_group": "R3c", "property": "a dopant's or impurity's charge states, levels and formation energy", "of": {"defect": "Be on Li's site"}, "series": ["Guests on Li's site in LiTaO3 (R3c)", "Be on Li's site in different crystals"], "results": {"r²SCAN": {"method": {"name": "r²SCAN supercell at one k-point, searched from several starting structures in PBEsol, corrected for its size, and set against HSE06's band edges, with the energies of the states that are stable or nearly so from a larger supercell of 190 atoms", "program": "VASP 6.6.1 for the supercells and the alignment of the band edges, and our DFT code for the host's permittivities, gap in HSE06 and competing phases, with our own scripts for the search, the relaxations and the size correction", "known_error": "As it's run here, 16 levels of single donors were 0.12 eV from measured ones on average, or 39% of their mean depth. It gave no value for 4 more, which may be the harder ones. The tests of the method as it's run here weren't blind: the calculation, and our rules for which values count, were refined after results on those cases had been seen, though nothing was fitted to them. With earlier builds and no larger supercell, a blind test missed our pass mark on 20 donors, whose depths were 0.15 eV from measured ones on average (75% of the mean depth). Formation energies were checked only for 8 interstitial 3d metals in Si, and were 0.43 eV (16%) from measured ones on average, and mostly too low.", "formation_energies": "They are VASP's, all raised by 0.03 eV, which is our DFT code's difference from it on single points at a charge of +1, each with its own elements. That is because VASP's PAW files here are lighter."}, "values": {"host_band_gap_in_HSE06_eV": 5.44, "stable_charges": [1, 0], "further_charges_may_be_stable": true, "transition_levels": [{"charges": "+1/0", "above_valence_band_eV": null, "below_conduction_band_eV": null}], "formation_energy_with_fermi_level_at_valence_band_top_eV": {"+1": -3.17, "0": null}, "formation_energy_with_fermi_level_in_mid_gap_eV": -0.45, "growth_for_these_energies": {"favours_the_defect": "most", "chemical_potentials_from_elements_at_0_K_eV": {"Be": -1.75, "Li": -1.76}, "in_equilibrium_with": ["solid LiTa₄O₈ (structure by analogy)", "solid BeO from the Materials Project", "solid LiTa₃O₈ from the Materials Project"]}, "unpaired_electrons": {"+1": 0, "0": 1}}, "bader_charges": {"method": "Bader's partition of r²SCAN's density in our DFT code, on VASP's structures and spins, in units of e. They are usually much smaller than formal charges.", "by_the_cell's_charge": {"+1": {"guest": 1.77, "atom_that_it_replaces": 0.91, "nearest_neighbours": [{"element": "O", "count": 3, "mean_charge": -1.46, "in_the_perfect_crystal": -1.32}]}}}, "second_code": {"method": "Our DFT code repeated the stable states in r²SCAN as single points on VASP's structures and spins, with its own PAW files and its own energies of the elements. It then searched each for a lower electronic state, with the spin free and the atoms held. The structures, the band edges, any change in a larger supercell and any hydrogen-like estimate are taken from the first calculation, so those aren't checked. For a localised carrier only the closed shell at its structure was repeated, since its energy is taken from that.", "formation_energy_from_the_elements_in_mid_gap": {"VASP_eV": -0.47, "dft_eV": -0.44, "difference_as_percent": 6.8}, "search_by_charge": {"+1": "It found no state more than 0.05 eV lower."}}}, "HSE06": {"method": {"name": "HSE06 supercell at one k-point, with the atoms relaxed from where r²SCAN left them after a search in PBEsol, and corrected for its size, with r²SCAN's changes of energy in a larger supercell of 190 atoms", "program": "Our DFT code, after the semilocal runs in VASP 6.6.1, with our own scripts for the search, the relaxations and the size correction", "known_error": "As it's run here, 19 levels of single donors were 0.10 eV from measured ones on average, or 32% of their mean depth. It gave no value for 1 more, which may be the harder ones. The tests of the method as it's run here weren't blind: the calculation, and our rules for which values count, were refined after results on those cases had been seen, though nothing was fitted to them. With an earlier build of VASP, no larger supercell and the atoms held, a blind test missed our pass mark on 20 donors, whose depths were 0.13 eV from measured ones on average (59% of the mean depth)."}, "values": {"host_band_gap_eV": 5.43, "stable_charges": [1, 0], "further_charges_may_be_stable": true, "transition_levels": [{"charges": "+1/0", "above_valence_band_eV": null, "below_conduction_band_eV": null}]}}, "DD-RSH-CAM": {"method": {"name": "DD-RSH-CAM supercell at one k-point, with the atoms relaxed from where r²SCAN left them after a search in PBEsol, and corrected for its size, with r²SCAN's changes of energy in a larger supercell of 190 atoms", "program": "Our DFT code, after the semilocal runs in VASP 6.6.1, with our own scripts for the search, the relaxations and the size correction", "known_error": "As it's run here, 20 levels of single donors were 0.15 eV from measured ones on average, or 50% of their mean depth, and mostly too deep. The tests of the method as it's run here weren't blind: the calculation, and our rules for which values count, were refined after results on those cases had been seen, though nothing was fitted to them. With an earlier build of VASP, no larger supercell and the atoms held, a blind test missed our pass mark on 17 donors, whose depths were 0.19 eV from measured ones on average (79% of the mean depth)."}, "values": {"host_band_gap_eV": 6.54, "stable_charges": [1, 0], "further_charges_may_be_stable": true, "transition_levels": [{"charges": "+1/0", "above_valence_band_eV": 5.96, "below_conduction_band_eV": 0.58}], "capture_of_a_carrier": {"charge_before": 0, "captures": "hole", "zero_phonon_line_eV": 5.96, "relaxation_energy_eV": 0.81, "mean_phonon_energy_meV": 93, "huang_rhys_factor": 8.7, "classical_barrier_to_nonradiative_capture_eV": 8.13, "emission_peak_if_radiative_eV": 5.15, "emission_width_at_300_K_eV": 0.67}}}}, "agreement": "The functionals r²SCAN, HSE06 and DD-RSH-CAM agree that this defect can turn positive (a donor level), and that it is stable at a charge of +1 and 0. A level counts here however deep it is, and needn't dope the crystal. Further charges may be stable in each. No level has a value in two of them. Levels that aren't settled in r²SCAN and HSE06 are left out of this comparison, and may differ more. These results aren't independent: the hybrids start from r²SCAN's structures and spins, or from each other's, and try no other charge, and r²SCAN takes HSE06's band edges.", "formation_energy_from_the_elements_in_mid_gap": {"about": "The guest comes from its element at 0 K, and any atom that it replaces returns to its own, so no compound limits their chemical potentials. The Fermi level is in the middle of HSE06's gap, and each method has its own lowest charge there. The elements have r²SCAN's structures and magnetic orders in each method, but for weak moments and moves worth under 0.05 eV, and any change that r²SCAN found in a larger supercell is added in each. Unless it's noted otherwise, the r²SCAN and rev-vdW-DF2 values are VASP's, shifted by our DFT code's difference from it on single points in r²SCAN. The HSE06 value comes from the same code and supercells as its levels, with no dispersion forces. The rev-vdW-DF2 value comes from single points in VASP on r²SCAN's structures and spins, at each charge within 0.5 eV of the lowest in r²SCAN. HSE06's and rev-vdW-DF2's formation energies haven't been checked against measurements.", "r²SCAN": {"program": "VASP, shifted towards our DFT code", "charge": 1, "energy_eV": -0.44}, "HSE06": {"program": "our DFT code", "charge": 1, "energy_eV": -0.45, "by_charge_with_fermi_level_at_valence_band_top_eV": {"+1": -3.16}}, "rev-vdW-DF2": {"program": "VASP, shifted towards our DFT code", "charge": 1, "energy_eV": -0.5}, "agreement": {"on_the_sign": "they agree", "spread_eV": 0.06, "spread_as_percent_of_the_mean_size": 13}}, "explaining_quantities": {"about": "These are for the first supercell, and the charges that came out stable, except those whose energy is only an estimate. Each functional relaxes from the last one's structure, and stops once it's predicted to gain under 8 meV more (16 in r²SCAN, after its first step), so distances may be a few hundredths of an Å off its own minimum, or still the last one's. One k-point can split bonds that should be equal, by as much as 6% for a soft centre in a narrow gap, and so a splitting of that size doesn't show a real distortion. A guest's move off its site may be false too. Orbitals are Kohn–Sham ones at the supercell's one k-point, which misses the band edges, and count from that functional's own valence-band top with no correction for the cell's charge, so they aren't transition levels. The nearest atoms needn't all be bonded.", "host_band_edges_on_r²SCAN's_structure_with_the_mean_potentials_aligned": {"r²SCAN": {"valence_band_top_eV": 0.0, "conduction_band_bottom_eV": 4.33}, "HSE06": {"valence_band_top_eV": -0.72, "conduction_band_bottom_eV": 4.71}}, "host_static_permittivity_in_r²SCAN_principal_values": [34.2, 39.5, 39.5], "r²SCAN": {"moments_and_shares": "within VASP's atomic spheres", "nearest_atoms_of_the_replaced_atom_Å": {"O": [2.03, 2.03, 2.03, 2.27, 2.28, 2.28]}, "by_charge": {"+1": {"no_atom_moved_in_this_functional": true, "nearest_atoms_Å": {"O": [1.62, 1.62, 1.63, 2.76, 2.76, 2.77]}, "guest_off_its_site_Å": 0.53, "largest_move_of_a_host_atom_Å": 0.31, "the_cell's_moment_μB": 0, "highest_filled_orbital": {"eV": -0.01, "percent_on_the_guest": 0}, "lowest_empty_orbital": {"eV": 4.37, "percent_on_the_guest": 0}}, "0": {"is_settled": false, "nearest_atoms_Å": {"O": [1.58, 1.62, 1.63, 2.78, 2.81, 2.82]}, "guest_off_its_site_Å": 0.57, "largest_move_of_a_host_atom_Å": 0.34, "percent_of_the_trapped_carrier_on_the_guest": 1}}}, "HSE06": {"moments_and_shares": "Hirshfeld's and Voronoi's, in our DFT code", "nearest_atoms_of_the_replaced_atom_Å": {"O": [2.04, 2.04, 2.05, 2.28, 2.28, 2.29]}, "by_charge": {"+1": {"nearest_atoms_Å": {"O": [1.63, 1.63, 1.64, 2.79, 2.79, 2.8]}, "guest_off_its_site_Å": 0.54, "largest_move_of_a_host_atom_Å": 0.32, "the_cell's_moment_μB": 0, "highest_filled_orbital": {"eV": -0.02, "percent_on_the_guest": 0}, "lowest_empty_orbital": {"eV": 5.54, "percent_on_the_guest": 0}}}}, "DD-RSH-CAM": {"moments_and_shares": "Hirshfeld's and Voronoi's, in our DFT code", "nearest_atoms_of_the_replaced_atom_Å": {"O": [2.06, 2.06, 2.06, 2.28, 2.29, 2.3]}, "by_charge": {"+1": {"nearest_atoms_Å": {"O": [1.63, 1.63, 1.64, 2.8, 2.8, 2.8]}, "guest_off_its_site_Å": 0.54, "largest_move_of_a_host_atom_Å": 0.34, "the_cell's_moment_μB": 0, "highest_filled_orbital": {"eV": -0.01, "percent_on_the_guest": 0}, "lowest_empty_orbital": {"eV": 6.67, "percent_on_the_guest": 0}}, "0": {"nearest_atoms_Å": {"O": [1.59, 1.63, 1.63, 2.81, 2.84, 2.85]}, "guest_off_its_site_Å": 0.56, "largest_move_of_a_host_atom_Å": 0.39, "the_cell's_moment_μB": 1, "moment_on_the_guest_μB": 0.01, "highest_filled_orbital": {"eV": 4.96, "percent_on_the_guest": 1}, "lowest_empty_orbital": {"eV": 6.64, "percent_on_the_guest": 0}}}}}, "structure": {"host": {"relaxed_in": "r²SCAN", "relaxed_by": "our DFT code", "cell": {"a": 5.137, "c": 13.801}, "sites": [["Li", "6a", 0, 0, 0], ["Ta", "6a", 0, 0, 0.2171], ["O", "18b", 0.0471, 0.3436, 0.286]], "starting_structure": "a measured one from the Crystallography Open Database"}, "defect_in_r²SCAN": {"supercell_vectors_Å": [[5.137, -8.898, 0.0], [-5.137, -8.898, 0.0], [-5.137, -2.966, -9.201]], "the_16_nearest_atoms_from_the_guest_by_charge_Å": {"+1": [["O", 1.62, 0.01, -0.11], ["O", -0.82, 1.4, -0.12], ["O", -0.8, -1.42, -0.11], ["O", 0.66, -1.46, 2.25], ["O", -1.59, 0.16, 2.25], ["O", 0.94, 1.3, 2.26], ["O", -1.64, -0.21, -2.46], ["O", 0.64, 1.52, -2.46], ["O", 1.01, -1.32, -2.46], ["Ta", 0.01, 2.96, -1.11], ["Ta", -2.57, -1.48, -1.11], ["Ta", 2.56, -1.49, -1.11], ["Ta", -2.55, 1.45, 1.22], ["Ta", 2.54, 1.48, 1.22], ["Ta", 0.02, -2.94, 1.22], ["O", -3.2, 0.05, -0.13]], "0, not settled": [["O", -0.83, 1.35, -0.05], ["O", 1.62, 0.01, -0.08], ["O", -0.8, -1.42, -0.08], ["O", 0.66, -1.45, 2.28], ["O", 0.94, 1.31, 2.3], ["O", -1.6, 0.16, 2.31], ["O", 0.62, 1.49, -2.4], ["O", 1.01, -1.33, -2.44], ["O", -1.65, -0.21, -2.44], ["Ta", -2.56, -1.45, -1.09], ["Ta", 2.56, -1.49, -1.08], ["Ta", 0.01, 2.96, -1.09], ["Ta", -2.52, 1.47, 1.24], ["Ta", 0.02, -2.94, 1.26], ["Ta", 2.53, 1.5, 1.27], ["O", 1.56, -2.8, -0.09]]}}}, "notes": {"on all the methods": ["Charges from +1 to −1 were calculated, in a supercell of 80 atoms whose images lie 10.3 Å apart. There, at one mean-value k-point, away from Γ, VASP relaxed 24 defect structures with PBEsol, and then, with r²SCAN, the best at each charge that the defect held. A relaxation stops, often at its first step in the second functional, once it is predicted to gain under 4 meV more in the first or 8 meV in the second (16 after its first step), and that gain is counted. One that runs out of steps may have up to 50 meV left. The size correction (after Kumagai and Oba) uses a static permittivity of 34 to 39 by axis. Of the structures in PBEsol, 12 began from random distortions, at a charge of +1. Where PBEsol left other forms near the best there, the lowest few were relaxed in r²SCAN too. That stage found no clearly lower state that is counted.", "At a charge of −1 the extra electrons spread widely from each of the search's usual starting structures that settled in PBEsol, whose conduction band lies too low. So four distorted starting structures were relaxed again at a k-point where that band lies 0.28 eV higher. None gave a settled structure with those electrons localised in the gap. A DX centre isn't ruled out.", "Only the nearest neighbours are listed, so longer bonds may be left out.", "Every value leaves out spin–orbit coupling, which in r²SCAN narrows the host's gap by 0.12 eV (3%).", "The host was relaxed with its symmetry kept. On a coarser k-mesh that both codes took, VASP's gap with the supercell's PAW files differs from our DFT code's in HSE06 by −0.098 eV (−1.8%), and in DD-RSH-CAM by −0.198 eV (−3.0%). The conduction-band bottom is set by our DFT code's gap, so depths below it from VASP's cells would change by as much against VASP's own.", "DD-RSH-CAM's share of exact exchange comes from the electronic permittivity in r²SCAN, and wasn't made self-consistent. Fitted to the screening in the random-phase approximation on r²SCAN's bands, its inverse range is 1.42 Å⁻¹.", "The search can still miss a lower structure. In 91 settled defects of a random sample, twelve further random starting structures at each charge that they held lowered the least energy at some Fermi level by over 0.1 eV in 11, in r²SCAN's first supercell. The median of those falls was 0.4 eV (17% of the gap), and the largest 1.9 eV. Counting unstable charges too, 27 of 424 states fell by over 0.1 eV. This record's values include no such further random structures.", "To scale any error here, 0.1 eV is 1.8% of this crystal's gap in HSE06. The tests and other runs of ours that the methods' notes cite mostly used earlier builds of the programs."], "on r²SCAN": ["Aligned by the mean electrostatic potential, HSE06's valence-band top lies 0.72 eV below r²SCAN's, and its conduction-band bottom 0.38 eV above r²SCAN's, whose gap is 4.33 eV with the supercell's settings. Unless it is said below, a deep level stays put while those edges move, so its depth changes by that edge's shift.", "With r²SCAN, VASP also relaxed the states that are stable or nearly so in a larger supercell, of 190 atoms whose images lie 13.7 Å apart, and corrected them likewise. That changed their energies by −0.02 eV at +1 and −0.01 eV at 0 with the electron trapped. The results include those changes, while the structures are the first cell's. Any other charge takes the change of the nearest one that was repeated without a trapped carrier. Counting from the valence-band top, the first cell alone gave (+1/0) at 4.99 eV. Not all of that is settled.", "It isn't known whether the defect can turn negative.", "At a charge of +1, it has 3 O at 1.63 Å, where Li had 6 O at 2.04 to 2.28 Å (of which 3 O are now 2.76 Å away), and lies 0.5 Å off the site. At a charge of 0 the defect has the localised electron. 46% of its orbital is on one Ta, with 22% in all on two more Ta nearby. The first Ta's 6 bonds to O, of 1.91 to 2.07 Å, change by between −0.01 and +0.07 Å.", "The following capture's numbers are only for information, and aren't settled, since the energy of one of its two charges isn't. At a charge of 0 the defect can capture a hole from the valence-band top, which frees 5.00 eV. The atoms then move, by 1.5 amu^½ Å in mass-weighted distance, and give 0.68 eV to phonons, so the emission peaks at 4.32 eV. That relaxation includes its change of +0.10 eV from the first supercell to the larger one in r²SCAN. Of the first supercell's 0.58 eV, 0.31 eV is the correction for the cell's size, mostly for the ions' polarisation beyond it. The motion and its forces are only those within the cell. By the forces that set off that motion, the phonons' mean energy is 85 meV, and so the Huang–Rhys factor is 8.0. That makes the band 0.57 eV wide at half its height in the cold, and 0.59 eV at 300 K. The two states' parabolas cross 6.9 eV up, which is the classical barrier to capture without light. Any error in HSE06's gap passes into these energies.", "At a charge of 0 the electron is loosely trapped. In our tests such ones came out up to 1.1 eV deeper than in HSE06, so that charge's energy and levels aren't settled.", "These numbers aren't settled, and are only for information. With the Fermi level at the valence-band top, the formation energy came out at 1.83 eV at a charge of 0. A localised carrier's energy is from an orbital of the distorted cell without it, and moves with its band edge from r²SCAN to HSE06. Counted from the valence-band top, the runs put the level (+1/0) at 5.00 eV.", "O₂ is taken as no richer than at 1000 K and 1 bar, and all else is at 0 K. With the Fermi level less than 3.17 eV above the valence-band top its energy is below zero, so it would form until it had pushed the Fermi level back.", "In such a compound of Ta, HSE06's gap may be too wide as well as too narrow, and the levels' depths err with it. The edges' error also passes into the formation energies of charged states, and of those with a shallow or localised carrier.", "The chemical potentials rest on energies at 0 K in r²SCAN, by our DFT code, of the elements, the host and any competing phases, each relaxed within its symmetry and searched for lower magnetic states in small cells. Those phases were picked from lists of known and predicted crystals by earlier calculations and learned potentials' estimates, so one may have been missed. Unmeasured cells that seem to be only the host with a little of the guest weren't counted.", "The potentials depend on a compound of which our lists have no measured structure. If it isn't really so stable, the defect would usually cost less."], "on HSE06": ["Our DFT code then relaxed the perfect cell and two of the defect's structures in HSE06, on the same lattice. The perfect cell's atoms moved by up to 0.02 Å, which gained 0.08 eV, and the defect's structures were given the same moves beforehand. The valence-band top and the gap of 5.43 eV are HSE06's by our DFT code for the crystal's own cell, whose atoms were relaxed likewise, but on a k-mesh and with its symmetry kept. That narrowed the gap by 0.01 eV.", "At each structure's end our DFT code searched for a lower electronic state, with the net spin free. The atoms were held in that search, so it can miss a state that is lower only once they have moved. For the states that count it found none more than 0.03 eV lower.", "With r²SCAN, VASP also relaxed the states that are stable or nearly so in a larger supercell, of 190 atoms whose images lie 13.7 Å apart, and corrected them likewise. That changed their energies by −0.02 eV at +1 and −0.01 eV at 0. HSE06 wasn't run in that cell, and its energies at those charges are given the same changes. Any other charge takes the change of the nearest one that was repeated without a trapped carrier. Where its own electron is spread and not trapped, that state takes the change of the one without it.", "As the Fermi level rises through the gap, the defect's charge goes from +1 to 0. (+1/0) isn't settled: at a charge of 0, the study in r²SCAN, with self-interaction taken out, traps its electron, and the hybrid binds it less than that study does, and by under 0.6 eV if at all, starting from a structure from that study. It isn't known whether the defect can turn negative.", "Counting from the valence-band top, the study from r²SCAN's energies, in HSE06's gap of 5.44 eV on r²SCAN's structure, has (+1/0) at 5.00 eV. That study's energy at a charge of 0 isn't plain r²SCAN's, whose self-interaction tends to spread a carrier. The trapped electron's energy is taken from its orbital, as calculated in the same structure without that carrier. Not all of that study's levels are settled.", "At a charge of +1, it has 3 O at 1.63 Å, where Li had 6 O at 2.05 to 2.29 Å (of which 3 O are now 2.79 Å away), and lies 0.5 Å off the site.", "The defect's own relaxation in HSE06 gained 0.02 eV at +1. With self-interaction taken out, the study in r²SCAN traps an electron 0.44 eV from the conduction-band bottom, at a charge of 0. Methods can differ by half an eV or more on such a carrier, even on one structure.", "These further numbers aren't settled. A state at a charge of 0 isn't counted, since a carrier is bound less than in r²SCAN with its self-interaction taken out. If it is counted, then by HSE06's own states, at +1 and 0, (+1/0) lies 0.23 eV below the conduction-band bottom. The energy of so spread an electron depends on the cell. At its one k-point, the perfect crystal's lowest empty level lies 0.20 eV above the conduction-band bottom, and the electron gains up to 0.16 eV by exchange with itself.", "No starting structure put a second electron into the first one's distortion, so a state with two may lie lower than any here, which would deepen its level or add one.", "In such a compound of Ta, HSE06's gap may be too wide as well as too narrow, and the levels' depths err with it."], "on DD-RSH-CAM": ["Our DFT code then relaxed the perfect cell and two of the defect's structures in DD-RSH-CAM, on the same lattice. The perfect cell's atoms moved by up to 0.04 Å, which gained 0.30 eV, and the defect's structures were given the same moves beforehand. The valence-band top and the gap of 6.54 eV are DD-RSH-CAM's by our DFT code for the crystal's own cell, whose atoms were relaxed likewise, but on a k-mesh and with its symmetry kept. That narrowed the gap by 0.01 eV. DD-RSH-CAM's share of exact exchange falls from 100% at short range to 22% at long range, which is the inverse of the crystal's electronic permittivity, and is half way between at 0.3 Å. Where a band edge is made of d levels whose shell isn't full, DD-RSH-CAM's gap can be far too wide: by 1 to 3 eV in the monoxides from MnO to NiO (Liu et al., 2020, J. Phys.: Condens. Matter 32, 015502). In our tests it is 0.7 eV too wide in TiO₂, whose shell is empty, and in LiCoO₂, whose cobalt has no moment, it is 6.5 eV where HSE06 gives 4.2.", "At each structure's end our DFT code searched for a lower electronic state, with the net spin free. The atoms were held in that search, so it can miss a state that is lower only once they have moved. For the states that count it found none more than 0.03 eV lower.", "With r²SCAN, VASP also relaxed the states that are stable or nearly so in a larger supercell, of 190 atoms whose images lie 13.7 Å apart, and corrected them likewise. That changed their energies by −0.02 eV at +1 and −0.01 eV at 0. DD-RSH-CAM wasn't run in that cell, and its energies at those charges are given the same changes. Any other charge takes the change of the nearest one that was repeated without a trapped carrier. Where its own electron is spread and not trapped, that state takes the change of the one without it.", "As the Fermi level rises through the gap, the defect's charge goes from +1 to 0. (+1/0) lies 5.96 eV above the valence-band top and 0.58 eV below the conduction-band bottom. No negative state was found to be stable in the gap (but no starting structure put a second electron into the first one's distortion).", "Counting from the valence-band top, the study from r²SCAN's energies, in HSE06's gap of 5.4 eV, has (+1/0) at 5.00 eV. That puts (+1/0) 0.44 eV below HSE06's conduction-band bottom. That study's energy at a charge of 0 isn't plain r²SCAN's, whose self-interaction tends to spread a carrier. The trapped electron's energy is taken from its orbital, as calculated in the same structure without that carrier. Not all of that study's levels are settled.", "At a charge of +1, it has 3 O at 1.63 Å, where Li had 6 O at 2.06 to 2.29 Å (of which 3 O are now 2.80 Å away), and lies 0.5 Å off the site. At a charge of 0, with one unpaired electron and 61% of the atoms' spin on one Ta, it has 3 O at 1.59 to 1.63 Å, where Li had 6 O at 2.06 to 2.29 Å (of which 3 O are now 2.81 to 2.85 Å away), and lies 0.6 Å off the site.", "The defect's own relaxation in DD-RSH-CAM gained 0.05 eV at +1 and 0.08 eV at 0. With self-interaction taken out, the study in r²SCAN traps an electron 0.44 eV from the conduction-band bottom, at a charge of 0. Methods can differ by half an eV or more on such a carrier, even on one structure.", "At a charge of 0 the defect can capture a hole from the valence-band top, which frees 5.96 eV. The atoms then move, by 1.6 amu^½ Å in mass-weighted distance, and give 0.81 eV to phonons, so the emission peaks at 5.15 eV. Of that relaxation, 0.31 eV is the correction for the cell's size, mostly for the ions' polarisation beyond it. The motion and its forces are only those within the cell. By the forces that set off that motion, the phonons' mean energy is 93 meV, and so the Huang–Rhys factor is 8.7. That makes the band 0.65 eV wide at half its height in the cold, and 0.67 eV at 300 K. The two states' parabolas cross 8.1 eV up, which is the classical barrier to capture without light. Any error in DD-RSH-CAM's gap passes into these energies. Stiff modes rule the phonons' mean energy, so the Huang–Rhys factor is a lower bound. This hybrid's light, as it's calculated here, wasn't checked against measurement."]}, "run_times": ["HSE06 single point, with a search for lower states, in our DFT code (80 atoms): 482 s on 8 vCPUs (AMD EPYC).", "HSE06 relaxation, with a search for lower states, in our DFT code, 3 runs (80 atoms): 239 to 1,403 s each on 8 vCPUs (AMD EPYC).", "HSE06 band edges of the host in our DFT code (10 atoms): 16 s on 16 vCPUs (AMD EPYC).", "HSE06 relaxation of the host's own cell in our DFT code (10 atoms): 72 s on 8 vCPUs (Intel Xeon).", "HSE06 band edges of the host in our DFT code (10 atoms): 183 s on 8 vCPUs (Intel Xeon).", "DD-RSH-CAM single point, with a search for lower states, in our DFT code, 2 runs (80 atoms): 248 to 613 s each on 8 vCPUs (AMD EPYC).", "DD-RSH-CAM relaxation, with a search for lower states, in our DFT code, 3 runs (80 atoms): 610 to 2,477 s each on 8 vCPUs (AMD EPYC).", "DD-RSH-CAM band edges of the host in our DFT code (10 atoms): 32 s on 16 vCPUs (AMD EPYC).", "DD-RSH-CAM relaxation of the host's own cell in our DFT code (10 atoms): 115 s on 8 vCPUs (AMD EPYC).", "DD-RSH-CAM band edges of the host in our DFT code (10 atoms): 120 s on 8 vCPUs (AMD EPYC).", "HSE06 single point of a reference in our DFT code, 2 runs (1 to 2 atoms): 10 s each on 8 vCPUs (AMD EPYC).", "r²SCAN single point, with a search for lower states, in our DFT code, 3 runs (80 atoms): 76 to 81 s each on 8 vCPUs (AMD EPYC, Intel Xeon).", "r²SCAN single point of a reference in our DFT code, 2 runs (1 to 2 atoms): 3 s each on 8 vCPUs (AMD EPYC)."]}